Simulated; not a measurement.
{"formula": "SrCaHf2O6", "space_group": "Imm2", "property": "phonon spectrum", "method": {"name": "harmonic phonons by finite displacements in r²SCAN", "program": "Our DFT code for the forces and phonopy 4.13 for the interpolation, with our own scripts for the force constants and sums", "known_error": "In our tests of r²SCAN, 11 of 136 crystals with a measured structure had an imaginary mode, and in 7 crystals whose lowest mode was at 20i to 73i cm⁻¹, VASP's lay within 9 cm⁻¹ of it."}, "notes": ["The force constants are from frozen waves at 5 distinct wavevectors, on a superlattice that is at least 11 Å across.", "The LO–TO splitting is from Born charges and ε∞ found by perturbation theory in our DFT code with r²SCAN.", "The optical frequencies at Γ are without the shift of the longitudinal modes.", "The zone's boundary is listed only where a wave doubles the cell.", "The dispersion's lines are in the reciprocal axes of the conventional cell, and run from Γ up to the wave that doubles the primitive cell. A point with * is interpolated, which is least sure for the lowest branches, and can make a real mode imaginary. At ζ = 0 the longitudinal modes have their shift for that direction.", "A negative frequency is an imaginary one.", "Wavevectors q are in the reciprocal axes of the conventional cell. After ≡ comes the shortest equivalent one.", "The values leave out spin–orbit coupling.", "The remaining notes are on the crystal's structure and ground state.", "The gap in r²SCAN is typically 20 to 30% too narrow, by our tests."], "caution": "Some of these results are doubtful; see the notes after them.", "values": {"has_imaginary_modes": true, "most_imaginary_frequency_cm-1": -97, "most_imaginary_at": "q = (0, 0, 1) ≡ (0, 1, 0)", "highest_frequency_cm-1": 819, "optical_frequencies_at_gamma_cm-1": [39, 105, 112, 141, 165, 176, 186, 194, 199, 205, 212, 214, 231, 261, 261, 264, 305, 338, 402, 410, 443, 512, 530, 566, 588, 599, 816], "highest_longitudinal_frequency_at_gamma_cm-1": 817, "frequencies_at_zone_boundary_cm-1": {"q = (0, 0, 1) ≡ (0, 1, 0)": [-97, 79, 80, 98, 108, 120, 126, 161, 165, 176, 176, 197, 236, 247, 250, 269, 304, 315, 334, 340, 358, 396, 441, 459, 484, 518, 550, 605, 733, 800], "q = (0, 1/2, 1/2)": [-9, 78, 86, 103, 116, 121, 128, 137, 180, 182, 193, 205, 213, 226, 228, 255, 280, 289, 342, 352, 359, 373, 454, 470, 542, 564, 566, 568, 764, 782], "q = (1/2, 1/2, 0)": [67, 77, 90, 108, 125, 129, 151, 175, 176, 190, 198, 200, 222, 228, 245, 250, 286, 289, 334, 350, 384, 393, 422, 430, 539, 555, 583, 586, 763, 776], "q = (1/2, 0, 1/2)": [75, 79, 101, 103, 115, 115, 141, 143, 174, 178, 202, 208, 213, 234, 252, 286, 291, 317, 318, 343, 351, 364, 444, 459, 500, 521, 542, 596, 761, 784]}, "dispersion_cm-1": {"(ζ, 0, 0)": {"ζ = 0": [0, 0, 0, 88, 105, 129, 141, 165, 176, 187, 194, 199, 211, 212, 214, 261, 261, 264, 305, 338, 379, 404, 410, 443, 512, 566, 588, 599, 719, 816], "ζ = 1/2*": [70, 81, 98, 104, 122, 128, 139, 159, 161, 175, 214, 214, 228, 239, 253, 267, 274, 296, 297, 353, 359, 402, 426, 437, 498, 555, 573, 582, 756, 772], "ζ = 1": [-97, 79, 80, 98, 108, 120, 126, 161, 165, 176, 176, 197, 236, 247, 250, 269, 304, 315, 334, 340, 358, 396, 441, 459, 484, 518, 550, 605, 733, 800]}, "(0, ζ, 0)": {"ζ = 0": [0, 0, 0, 39, 105, 112, 143, 165, 180, 186, 199, 205, 212, 214, 231, 231, 261, 264, 305, 338, 402, 404, 414, 443, 530, 566, 583, 599, 698, 817], "ζ = 1/2*": [-81, 73, 84, 100, 113, 137, 143, 145, 163, 168, 178, 202, 223, 235, 258, 259, 262, 290, 304, 345, 383, 423, 426, 439, 534, 546, 573, 614, 726, 817], "ζ = 1": [-97, 79, 80, 98, 108, 120, 126, 161, 165, 176, 176, 197, 236, 247, 250, 269, 304, 315, 334, 340, 358, 396, 441, 459, 484, 518, 550, 605, 733, 800]}, "(0, 0, ζ)": {"ζ = 0": [0, 0, 0, 39, 105, 112, 141, 165, 176, 186, 194, 205, 208, 212, 217, 231, 261, 261, 301, 326, 402, 410, 438, 459, 512, 530, 588, 599, 729, 816], "ζ = 1/2*": [-32, 77, 79, 106, 106, 130, 131, 138, 146, 186, 191, 213, 219, 221, 234, 268, 281, 287, 303, 361, 365, 374, 454, 475, 496, 554, 555, 573, 758, 780], "ζ = 1": [-97, 79, 80, 98, 108, 120, 126, 161, 165, 176, 176, 197, 236, 247, 250, 269, 304, 315, 334, 340, 358, 396, 441, 459, 484, 518, 550, 605, 733, 800]}}, "density_of_states": {"bin_width_cm-1": 50, "percent_of_modes": [1, 9, 15, 11, 12, 10, 8, 6, 5, 3, 5, 7, 0, 0, 1, 5, 1], "percent_imaginary": 0.9}, "mean_frequency_cm-1": null, "zero_point_energy_meV_per_atom": null, "vibrational_entropy_J_per_K_mol_atoms": null, "isochoric_heat_capacity_J_per_K_mol_atoms": null}, "structure": {"cell": {"a": 5.761, "b": 8.043, "c": 5.729}, "sites": [["Sr", "2a", 0, 0, 0], ["Ca", "2b", 0, 0.5, 0.0335], ["Hf", "4d", 0, 0.2501, 0.5109], ["O", "2a", 0, 0, 0.4262], ["O", "2b", 0, 0.5, 0.618], ["O", "8e", 0.2414, 0.303, 0.2502]], "relaxed_in": "r²SCAN", "starting_structure": "a calculated one, made by putting other elements into a structure from the Materials Project or the Crystallography Open Database and relaxing it with the learned potential PET-OMat"}, "ground_state": {"method": "r²SCAN", "program": "our DFT code", "energy_above_hull_meV_per_atom": 20, "magnetic_order": "none"}, "notes_on_the_results": {"notes": ["There are imaginary modes at 2 of the 5 wavevectors that were calculated. The lowest calculated mode is 97i cm⁻¹ at the zone-boundary point q = (0, 0, 1) ≡ (0, 1, 0). It has 57% of its kinetic energy on O, 32% on Ca and 10% on Sr. So the crystal would distort at 0 K, unless zero-point motion prevents it. Heat can make such a structure stable, which harmonic phonons can't show.", "The sums over the modes don't count as values, since they need every mode to be real. With every imaginary mode, which is 0.9% of all, taken as a real one of the same size, the sums over the zone give a mean frequency of 307 cm⁻¹, a zero-point energy of 57.1 meV per atom, and at 298 K an entropy of 23.3 and a heat capacity of 20.2 J/(K·mol of atoms). The lowest gap in the spectrum runs from 475 to 484 cm⁻¹."]}, "run_times": {"this_property": ["Our DFT code, r²SCAN single point, 78 runs: from 12 s (10 atoms, 4×4×4 k-mesh) to 48 s (20 atoms, 32 k-points) on 4 vCPUs, summing to 34 min.", "Our DFT code, r²SCAN DFPT permittivity and Born charges with their ground state (10 atoms, 4×4×4 k-mesh, further k-points of its own for the field's response): 35 s on 4 vCPUs (AMD EPYC).", "phonopy, phonon spectrum and thermal properties from given force constants (10 atoms): 6 s on 4 vCPUs (AMD EPYC).", "phonopy, phonon density of states from given force constants (10 atoms): 4 s on 4 vCPUs (AMD EPYC).", "phonopy, phonon dispersion from given force constants (10 atoms): 2 s on 4 vCPUs (AMD EPYC).", "Together these used 2.3 vCPU-hours."]}}